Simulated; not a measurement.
{"formula": "Ni3Si", "space_group": "Pm-3m", "property": "the elastic constants, and the bulk, shear and Young's moduli, in HSE06", "method": {"name": "small strains in HSE06, starting from the crystal as relaxed in HSE06", "program": "dft", "run_in": "HSE06", "in_general": "The crystal is relaxed in HSE06, with D3 dispersion if its ground state is in HSE06+D3 or has layers, chains or molecules, and strained slightly along each independent direction, in its magnetic order. Each cell's atoms are relaxed on a coarse k-mesh, and r²SCAN's change of stress on a fine one corrects for that, except in magnetic, correlated or nearly gapless insulators. The moduli are Hill's means at 0 K. The DFT code relaxes the crystal and each strained cell's atoms, and gives the stresses. Our own scripts combine them and fit the constants."}, "caution": "Some of these results are doubtful; see the notes after them.", "structure": {"cell": {"a": 3.462}, "sites": [["Ni", "3c", 0, 0.5, 0.5], ["Si", "1a", 0, 0, 0]], "relaxed_in": "HSE06", "starting_structure": "a calculated one from the Materials Project"}, "values": {"bulk_modulus_in_HSE06_in_GPa": 235, "shear_modulus_in_HSE06_in_GPa": 109, "Young's_modulus_in_HSE06_in_GPa": 284}, "notes_on_the_results": {"notes": ["The DFT code strained the relaxed crystal in HSE06. Its largest moment is 0.12 μB. Its stresses are corrected for a coarse k-mesh by runs of r²SCAN. r²SCAN has next to no gap there, so that correction is rough.", "Elastic constants in GPa (atoms relaxed under strains of about 2%): C₁₁ = 318, C₁₂ = 194, C₄₄ = 160.", "A polycrystal, by Hill's mean: bulk modulus 235 GPa, shear modulus 109 GPa, Young's modulus 284 GPa, Poisson's ratio 0.30.", "The constants are rough, as the moments change abruptly under strain.", "With 864 k-points on the coarse mesh in place of 729, the bulk and shear moduli are 236 and 111 GPa, and single strains' stiffnesses move by up to 7%.", "Held at the hybrid's lattice and not its own, and with its atoms relaxed, r²SCAN gives a bulk modulus of 243 GPa and a shear modulus of 121 GPa."], "on_the_method": {"caveats": ["The DFT code strained the relaxed crystal in HSE06. Its largest moment is 0.12 μB. Its stresses are corrected for a coarse k-mesh by runs of r²SCAN.", "r²SCAN has next to no gap there, so that correction is rough.", "The constants are rough, as the moments change abruptly under strain.", "With 864 k-points on the coarse mesh in place of 729, the bulk and shear moduli are 236 and 111 GPa, and single strains' stiffnesses move by up to 7%."]}}, "run_times": {"this_calculation": ["r²SCAN relaxation in a fixed cell for the elastic constants, 4 runs (4 atoms, 21×21×21 k-mesh, spin-polarised, 1 step): 17 s to 3.6 min each on 16 vCPUs, summing to 5.7 min.", "HSE06 relaxation in a fixed cell for the elastic constants, 3 runs (4 atoms, 9×9×9 k-mesh, spin-polarised, 1 step): 3.5 to 13 min each on 16 vCPUs, summing to 25 min.", "r²SCAN single point for the elastic constants, 12 runs (4 atoms, spin-polarised): from 13 s (9×9×9 k-mesh) to 66 s (21×21×21 k-mesh) on 4 vCPUs, summing to 8.1 min.", "r²SCAN single point for the elastic constants, 4 runs (4 atoms, 21×21×21 k-mesh, spin-polarised): 59 s to 2.4 min each on 16 vCPUs, summing to 7.6 min.", "HSE06 single point for the elastic constants, 2 runs (4 atoms, 864 k-points, spin-polarised): 8.2 to 11 min each on 16 vCPUs (AMD EPYC).", "Together these used 16 vCPU-hours."]}}